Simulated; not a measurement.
{"material": "amorphous Ta₀.₆Sc₀.₄O₂.₁ on GaN", "family": "amorphous insulators on GaN and silicon carbide", "design": {"channel": "GaN", "host": "Ta", "guest": "Sc", "share": 0.4, "nitrogen": 0}, "what": "one periodic stack of amorphous Ta₀.₆Sc₀.₄O₂.₁ and GaN(0001), with two interfaces", "formula": "Ga120Sc14Ta20H18N120O80", "method": "Quenched from the melt with the learned potential PET-MAD, and partly relaxed in r²SCAN with the channel's inner planes held. The barriers use this stack's line-up, HSE06 edges for the channel, and dielectric-dependent PBE0 edges for the vibrating glass. The channel is two mirrored halves, whose backs are capped with hydrogen and face each other across a gap.", "check_against_measurements": {"summary": "Barriers for holes were compared with 18 photoemission values from three groups, mostly of simple oxides on GaN. A change of insulator within one group's values was 0.63 eV off, against 1.03 eV for predicting no change, but among the metal oxides alone it was hardly better than predicting no change. Barriers for electrons failed the same check (1.6 eV off, no better than no change), and oxynitrides, the interface's own dipole and the other properties are unchecked.", "properties": {"barrier for holes": {"bar": "missed, with an error in a change of 0.63 eV, where 0.5 was allowed and predicting no change gives 1.03", "least_change_taken_as_resolved": "0.65 eV"}}, "failed": {"barrier for electrons": "an error in a change of 1.63 eV, against a bar of 0.50 and 1.60 for predicting no change"}}, "known_limit": "Against 12 measured cases on GaN and SiC, ten of this method's conduction edges were within about 0.8 eV, as often high as low. MgO's was about 3 eV too low, and that of an oxide of Al and Ti 1.5 eV too high. So a change in the barrier for electrons between insulators was no better than predicting none.", "caveats": ["By our own rule, a cell is partly crystallised if its cations' strongest Bragg peak is over half a perfect crystal's. Glassy ones have 0.15 to 0.4 of it, and some lie between.", "The hybrid's gaps of these glasses can miss those of real films by about 2 eV either way. Silica's is 9.9 eV against a measured 8.9 (Afanas'ev and Stesmans, 2000), and MgO's barriers on GaN are 2.3 eV for holes and 0.1 for electrons, against a measured 1.2 and 2.8 (Supardan and colleagues, 2019)."], "against_photoemission": "This very pair wasn't compared. In the check's Ta₂O₅ on GaN, the insulator's conduction edge over the channel's valence edge is 0.78 eV above one group's measured value, and the barrier for holes is 0.44 eV above one group's measured value. This design may miss by another amount.", "quench_ps": 13.8, "partly_crystallised": false, "strongest_bragg_peak_of_the_cations": 0.307, "barriers_ev": {"electrons": 2.178, "holes": 0.553}, "r2scan_gap_at_one_k_point_ev": 1.687, "largest_force_left_ev_angstrom": 0.073, "structure_from_learned_potential": {"lattice_angstrom": [[9.567, 5.524, 0.0], [-9.567, 5.524, 0.0], [0.0, 0.0, 46.977]], "sites_fractional": [["Ga", 0.0133, 0.5038, 0.599], ["Ga", 0.1744, 0.8339, 0.5979], ["Ga", 0.0035, 0.004, 0.5978], ["Ga", 0.1788, 0.3366, 0.5996], ["Ga", 0.3418, 0.6723, 0.5941], ["Ga", 0.3378, 0.1658, 0.597], ["Ga", 0.5048, 0.5045, 0.5963], ["Ga", 0.6735, 0.8384, 0.5963], ["Ga", 0.5036, 0.9992, 0.5968], ["Ga", 0.674, 0.337, 0.5969], ["Ga", 0.8397, 0.6699, 0.5978], ["Ga", 0.8396, 0.169, 0.5981], ["N", 0.1713, 0.6691, 0.5829], ["N", 0.3365, 0.9995, 0.5828], ["N", 0.172, 0.1688, 0.5843], ["N", 0.3388, 0.5023, 0.5832], ["N", 0.5085, 0.8378, 0.5821], ["N", 0.5051, 0.3358, 0.5841], ["N", 0.6733, 0.6697, 0.5836], ["N", 0.84, 0.0055, 0.5827], ["N", 0.6722, 0.1697, 0.5846], ["N", 0.8439, 0.5039, 0.5847], ["N", 0.0063, 0.8359, 0.5848], ["N", 0.0095, 0.3352, 0.5852], ["Ga", 0.1662, 0.6669, 0.5418], ["Ga", 0.3332, 0.9994, 0.5419], ["Ga", 0.167, 0.167, 0.5426], ["Ga", 0.3333, 0.4994, 0.5418], ["Ga", 0.5015, 0.8344, 0.5413], ["Ga", 0.5004, 0.3333, 0.5422], ["Ga", 0.6678, 0.6673, 0.542], ["Ga", 0.8345, 0.0011, 0.5418], ["Ga", 0.6676, 0.1669, 0.5424], ["Ga", 0.8355, 0.501, 0.5426], ["Ga", 0.0011, 0.8339, 0.5426], ["Ga", 0.0016, 0.3337, 0.543], ["N", 0.0, 0.5, 0.5284], ["N", 0.1667, 0.8333, 0.5284], ["N", 0.0, 0.0, 0.5284], ["N", 0.1667, 0.3333, 0.5284], ["N", 0.3333, 0.6667, 0.5284], ["N", 0.3333, 0.1667, 0.5284], ["N", 0.5, 0.5, 0.5284], ["N", 0.6667, 0.8333, 0.5284], ["N", 0.5, 0.0, 0.5284], ["N", 0.6667, 0.3333, 0.5284], ["N", 0.8333, 0.6667, 0.5284], ["N", 0.8333, 0.1667, 0.5284], ["Ga", 0.0, 0.5, 0.4867], ["Ga", 0.1667, 0.8333, 0.4867], ["Ga", 0.0, 0.0, 0.4867], ["Ga", 0.1667, 0.3333, 0.4867], ["Ga", 0.3333, 0.6667, 0.4867], ["Ga", 0.3333, 0.1667, 0.4867], ["Ga", 0.5, 0.5, 0.4867], ["Ga", 0.6667, 0.8333, 0.4867], ["Ga", 0.5, 0.0, 0.4867], ["Ga", 0.6667, 0.3333, 0.4867], ["Ga", 0.8333, 0.6667, 0.4867], ["Ga", 0.8333, 0.1667, 0.4867], ["N", 0.1667, 0.6667, 0.4731], ["N", 0.3333, 1.0, 0.4731], ["N", 0.1667, 0.1667, 0.4731], ["N", 0.3333, 0.5, 0.4731], ["N", 0.5, 0.8333, 0.4731], ["N", 0.5, 0.3333, 0.4731], ["N", 0.6667, 0.6667, 0.4731], ["N", 0.8333, 1.0, 0.4731], ["N", 0.6667, 0.1667, 0.4731], ["N", 0.8333, 0.5, 0.4731], ["N", 0.0, 0.8333, 0.4731], ["N", 1.0, 0.3333, 0.4731], ["Ga", 0.1667, 0.6667, 0.4314], ["Ga", 0.3333, 1.0, 0.4314], ["Ga", 0.1667, 0.1667, 0.4314], ["Ga", 0.3333, 0.5, 0.4314], ["Ga", 0.5, 0.8333, 0.4314], ["Ga", 0.5, 0.3333, 0.4314], ["Ga", 0.6667, 0.6667, 0.4314], ["Ga", 0.8333, 1.0, 0.4314], ["Ga", 0.6667, 0.1667, 0.4314], ["Ga", 0.8333, 0.5, 0.4314], ["Ga", 0.0, 0.8333, 0.4314], ["Ga", 1.0, 0.3333, 0.4314], ["N", 0.0, 0.5, 0.4178], ["N", 0.1667, 0.8333, 0.4178], ["N", 0.0, 0.0, 0.4178], ["N", 0.1667, 0.3333, 0.4178], ["N", 0.3333, 0.6667, 0.4178], ["N", 0.3333, 0.1667, 0.4178], ["N", 0.5, 0.5, 0.4178], ["N", 0.6667, 0.8333, 0.4178], ["N", 0.5, 0.0, 0.4178], ["N", 0.6667, 0.3333, 0.4178], ["N", 0.8333, 0.6667, 0.4178], ["N", 0.8333, 0.1667, 0.4178], ["Ga", 0.0, 0.5, 0.3761], ["Ga", 0.1667, 0.8333, 0.3761], ["Ga", 0.0, 0.0, 0.3761], ["Ga", 0.1667, 0.3333, 0.3761], ["Ga", 0.3333, 0.6667, 0.3761], ["Ga", 0.3333, 0.1667, 0.3761], ["Ga", 0.5, 0.5, 0.3761], ["Ga", 0.6667, 0.8333, 0.3761], ["Ga", 0.5, 0.0, 0.3761], ["Ga", 0.6667, 0.3333, 0.3761], ["Ga", 0.8333, 0.6667, 0.3761], ["Ga", 0.8333, 0.1667, 0.3761], ["N", 0.1667, 0.6667, 0.3625], ["N", 0.3333, 1.0, 0.3625], ["N", 0.1667, 0.1667, 0.3625], ["N", 0.3333, 0.5, 0.3625], ["N", 0.5, 0.8333, 0.3625], ["N", 0.5, 0.3333, 0.3625], ["N", 0.6667, 0.6667, 0.3625], ["N", 0.8333, 1.0, 0.3625], ["N", 0.6667, 0.1667, 0.3625], ["N", 0.8333, 0.5, 0.3625], ["N", 0.0, 0.8333, 0.3625], ["N", 1.0, 0.3333, 0.3625], ["H", 0.3333, 1.0, 0.3408], ["H", 0.1667, 0.1667, 0.3408], ["H", 0.3333, 0.5, 0.3408], ["H", 0.5, 0.8333, 0.3408], ["H", 0.6667, 0.6667, 0.3408], ["H", 0.6667, 0.1667, 0.3408], ["H", 0.8333, 0.5, 0.3408], ["H", 0.0, 0.8333, 0.3408], ["H", 1.0, 0.3333, 0.3408], ["Ga", 0.9929, 0.4998, 0.0013], ["Ga", 0.1579, 0.8371, 0.9994], ["Ga", 0.9876, 0.9966, 0.9998], ["Ga", 0.1605, 0.3316, 0.0088], ["Ga", 0.3218, 0.6655, 0.9991], ["Ga", 0.3283, 0.1649, 0.0], ["Ga", 0.4919, 0.4967, 0.0024], ["Ga", 0.6583, 0.8305, 0.0], ["Ga", 0.4915, 0.9971, 0.0008], ["Ga", 0.6573, 0.3295, 0.9983], ["Ga", 0.8231, 0.6624, 0.9988], ["Ga", 0.8252, 0.164, 0.0028], ["N", 0.1588, 0.6704, 0.0135], ["N", 0.3262, 0.9988, 0.0142], ["N", 0.1596, 0.1626, 0.0136], ["N", 0.3257, 0.5011, 0.0145], ["N", 0.4907, 0.8296, 0.0128], ["N", 0.4929, 0.3303, 0.0139], ["N", 0.6595, 0.6648, 0.0144], ["N", 0.8243, 0.9959, 0.0144], ["N", 0.6585, 0.1651, 0.0137], ["N", 0.823, 0.4956, 0.0127], ["N", 0.9881, 0.8305, 0.0132], ["N", 0.9936, 0.3319, 0.0151], ["Ga", 0.1662, 0.6681, 0.055], ["Ga", 0.3323, 0.9993, 0.0554], ["Ga", 0.1662, 0.1639, 0.0561], ["Ga", 0.3346, 0.5025, 0.0565], ["Ga", 0.4992, 0.833, 0.0549], ["Ga", 0.4998, 0.3326, 0.0553], ["Ga", 0.6671, 0.6673, 0.0554], ["Ga", 0.8323, 0.9986, 0.0556], ["Ga", 0.6649, 0.1668, 0.0553], ["Ga", 0.8311, 0.4995, 0.0548], ["Ga", 0.9983, 0.8322, 0.0549], ["Ga", 0.9977, 0.3335, 0.0569], ["N", 0.0, 0.5, 0.0689], ["N", 0.1667, 0.8333, 0.0689], ["N", 0.0, 0.0, 0.0689], ["N", 0.1667, 0.3333, 0.0689], ["N", 0.3333, 0.6667, 0.0689], ["N", 0.3333, 0.1667, 0.0689], ["N", 0.5, 0.5, 0.0689], ["N", 0.6667, 0.8333, 0.0689], ["N", 0.5, 0.0, 0.0689], ["N", 0.6667, 0.3333, 0.0689], ["N", 0.8333, 0.6667, 0.0689], ["N", 0.8333, 0.1667, 0.0689], ["Ga", 0.0, 0.5, 0.1106], ["Ga", 0.1667, 0.8333, 0.1106], ["Ga", 0.0, 0.0, 0.1106], ["Ga", 0.1667, 0.3333, 0.1106], ["Ga", 0.3333, 0.6667, 0.1106], ["Ga", 0.3333, 0.1667, 0.1106], ["Ga", 0.5, 0.5, 0.1106], ["Ga", 0.6667, 0.8333, 0.1106], ["Ga", 0.5, 0.0, 0.1106], ["Ga", 0.6667, 0.3333, 0.1106], ["Ga", 0.8333, 0.6667, 0.1106], ["Ga", 0.8333, 0.1667, 0.1106], ["N", 0.1667, 0.6667, 0.1242], ["N", 0.3333, 1.0, 0.1242], ["N", 0.1667, 0.1667, 0.1242], ["N", 0.3333, 0.5, 0.1242], ["N", 0.5, 0.8333, 0.1242], ["N", 0.5, 0.3333, 0.1242], ["N", 0.6667, 0.6667, 0.1242], ["N", 0.8333, 1.0, 0.1242], ["N", 0.6667, 0.1667, 0.1242], ["N", 0.8333, 0.5, 0.1242], ["N", 0.0, 0.8333, 0.1242], ["N", 1.0, 0.3333, 0.1242], ["Ga", 0.1667, 0.6667, 0.1659], ["Ga", 0.3333, 1.0, 0.1659], ["Ga", 0.1667, 0.1667, 0.1659], ["Ga", 0.3333, 0.5, 0.1659], ["Ga", 0.5, 0.8333, 0.1659], ["Ga", 0.5, 0.3333, 0.1659], ["Ga", 0.6667, 0.6667, 0.1659], ["Ga", 0.8333, 1.0, 0.1659], ["Ga", 0.6667, 0.1667, 0.1659], ["Ga", 0.8333, 0.5, 0.1659], ["Ga", 0.0, 0.8333, 0.1659], ["Ga", 1.0, 0.3333, 0.1659], ["N", 0.0, 0.5, 0.1795], ["N", 0.1667, 0.8333, 0.1795], ["N", 0.0, 0.0, 0.1795], ["N", 0.1667, 0.3333, 0.1795], ["N", 0.3333, 0.6667, 0.1795], ["N", 0.3333, 0.1667, 0.1795], ["N", 0.5, 0.5, 0.1795], ["N", 0.6667, 0.8333, 0.1795], ["N", 0.5, 0.0, 0.1795], ["N", 0.6667, 0.3333, 0.1795], ["N", 0.8333, 0.6667, 0.1795], ["N", 0.8333, 0.1667, 0.1795], ["Ga", 0.0, 0.5, 0.2211], ["Ga", 0.1667, 0.8333, 0.2211], ["Ga", 0.0, 0.0, 0.2211], ["Ga", 0.1667, 0.3333, 0.2211], ["Ga", 0.3333, 0.6667, 0.2211], ["Ga", 0.3333, 0.1667, 0.2211], ["Ga", 0.5, 0.5, 0.2211], ["Ga", 0.6667, 0.8333, 0.2211], ["Ga", 0.5, 0.0, 0.2211], ["Ga", 0.6667, 0.3333, 0.2211], ["Ga", 0.8333, 0.6667, 0.2211], ["Ga", 0.8333, 0.1667, 0.2211], ["N", 0.1667, 0.6667, 0.2348], ["N", 0.3333, 1.0, 0.2348], ["N", 0.1667, 0.1667, 0.2348], ["N", 0.3333, 0.5, 0.2348], ["N", 0.5, 0.8333, 0.2348], ["N", 0.5, 0.3333, 0.2348], ["N", 0.6667, 0.6667, 0.2348], ["N", 0.8333, 1.0, 0.2348], ["N", 0.6667, 0.1667, 0.2348], ["N", 0.8333, 0.5, 0.2348], ["N", 0.0, 0.8333, 0.2348], ["N", 1.0, 0.3333, 0.2348], ["H", 0.3333, 1.0, 0.2565], ["H", 0.1667, 0.1667, 0.2565], ["H", 0.3333, 0.5, 0.2565], ["H", 0.5, 0.8333, 0.2565], ["H", 0.6667, 0.6667, 0.2565], ["H", 0.6667, 0.1667, 0.2565], ["H", 0.8333, 0.5, 0.2565], ["H", 0.0, 0.8333, 0.2565], ["H", 1.0, 0.3333, 0.2565], ["Ta", 0.137, 0.5425, 0.9349], ["O", 0.5357, 0.8207, 0.8877], ["O", 0.6959, 0.3756, 0.6365], ["O", 0.4775, 0.9894, 0.635], ["Ta", 0.1409, 0.0114, 0.936], ["O", 0.7517, 0.5218, 0.6938], ["O", 0.8319, 0.6674, 0.6386], ["O", 0.3024, 0.3788, 0.8649], ["Ta", 0.48, 0.14, 0.9389], ["Ta", 0.2252, 0.6575, 0.6618], ["Ta", 0.6079, 0.0013, 0.879], ["O", 0.0329, 0.9538, 0.7314], ["O", 0.2015, 0.1076, 0.843], ["Sc", 0.1708, 0.3641, 0.7721], ["Sc", 0.0754, 0.1482, 0.7177], ["O", 0.0169, 0.3316, 0.9248], ["O", 0.8391, 0.3579, 0.8451], ["O", 0.7485, 0.3903, 0.7434], ["Ta", 0.8184, 0.997, 0.6608], ["O", 0.6624, 0.1134, 0.7355], ["O", 0.3511, 0.4995, 0.7507], ["O", 0.6484, 0.8109, 0.9608], ["O", 0.0442, 0.2298, 0.8053], ["O", 0.5643, 0.1212, 0.9051], ["Sc", 0.0123, 0.8511, 0.6593], ["O", 0.7221, 0.05, 0.8481], ["O", 0.8273, 0.1524, 0.9644], ["O", 0.6816, 0.4923, 0.81], ["O", 0.1759, 0.8246, 0.6387], ["O", 0.3215, 0.1553, 0.9605], ["O", 0.48, 0.502, 0.9636], ["O", 0.3369, 0.6726, 0.8492], ["Ta", 0.3565, 0.0144, 0.6591], ["O", 0.8249, 0.3354, 0.6984], ["O", 0.9363, 0.5971, 0.7953], ["O", 0.2083, 0.2098, 0.7564], ["O", 0.8508, 0.1727, 0.6378], ["O", 0.098, 0.1525, 0.9169], ["O", 0.1868, 0.8843, 0.8671], ["Ta", 0.3795, 0.2171, 0.7579], ["O", 0.5205, 0.5746, 0.6923], ["O", 0.0005, 0.4767, 0.7456], ["Sc", 0.9553, 0.3298, 0.6678], ["Sc", 0.8647, 0.782, 0.7204], ["O", 0.4346, 0.9666, 0.8562], ["O", 0.0294, 0.2459, 0.86], ["O", 0.3111, 0.0828, 0.9115], ["Ta", 0.3533, 0.4115, 0.6695], ["O", 0.1658, 0.5277, 0.7894], ["O", 0.3464, 0.6923, 0.6324], ["O", 0.1909, 0.9894, 0.6816], ["Ta", 0.0259, 0.7338, 0.8852], ["O", 0.5452, 0.573, 0.8449], ["O", 0.511, 0.7846, 0.7301], ["Sc", 0.1545, 0.3285, 0.8933], ["O", 0.0211, 0.8708, 0.9106], ["O", 0.9196, 0.6601, 0.7446], ["O", 0.4562, 0.2549, 0.7938], ["Ta", 0.6684, 0.5031, 0.6561], ["O", 0.851, 0.6413, 0.8706], ["Sc", 0.5301, 0.9539, 0.7097], ["Ta", 0.8304, 0.2615, 0.7487], ["O", 0.7874, 0.6457, 0.9599], ["O", 0.1413, 0.8826, 0.9622], ["O", 0.0648, 0.539, 0.6895], ["O", 0.5023, 0.3502, 0.6754], ["O", 0.0005, 0.7326, 0.6962], ["O", 0.9846, 0.9916, 0.6368], ["O", 0.5224, 0.5185, 0.6364], ["Ta", 0.5004, 0.4086, 0.8265], ["O", 0.1993, 0.7569, 0.7441], ["O", 0.6829, 0.6631, 0.748], ["O", 0.9924, 0.0281, 0.9602], ["O", 0.2817, 0.6411, 0.9608], ["O", 0.5094, 0.363, 0.7356], ["O", 0.2858, 0.5413, 0.6781], ["Ta", 0.9271, 0.5384, 0.7129], ["O", 0.3208, 0.3785, 0.809], ["O", 0.3514, 0.0532, 0.7415], ["O", 0.2515, 0.2875, 0.6974], ["O", 0.6128, 0.293, 0.9595], ["Sc", 0.6077, 0.2988, 0.7067], ["O", 0.9668, 0.1685, 0.6846], ["Ta", 0.9179, 0.1355, 0.9333], ["O", 0.0552, 0.5086, 0.6379], ["Sc", 0.7528, 0.5377, 0.769], ["O", 0.4931, 0.2866, 0.8543], ["O", 0.7787, 0.056, 0.9073], ["O", 0.3414, 0.1419, 0.6356], ["Sc", 0.8595, 0.5297, 0.8352], ["O", 0.999, 0.4849, 0.9635], ["Sc", 0.181, 0.8971, 0.7198], ["Ta", 0.1727, 0.2534, 0.8346], ["O", 0.3188, 0.8283, 0.6848], ["O", 0.0798, 0.6502, 0.9143], ["Sc", 0.4457, 0.6088, 0.8756], ["O", 0.5831, 0.6145, 0.9073], ["O", 0.6941, 0.8711, 0.6342], ["O", 0.2605, 0.5267, 0.9073], ["O", 0.4686, 0.0003, 0.9614], ["Sc", 0.8697, 0.2206, 0.8279], ["Ta", 0.5072, 0.6178, 0.7303], ["Ta", 0.2632, 0.7823, 0.8419], ["O", 0.0741, 0.6403, 0.8538], ["Sc", 0.35, 0.0948, 0.8669], ["O", 0.2311, 0.3448, 0.6377], ["Ta", 0.1033, 0.639, 0.7743], ["Ta", 0.6293, 0.6465, 0.9445], ["O", 0.9901, 0.2356, 0.7438], ["O", 0.8111, 0.2417, 0.7868], ["O", 0.6796, 0.9782, 0.6853], ["O", 0.4904, 0.1042, 0.689], ["O", 0.2238, 0.787, 0.804], ["O", 0.8588, 0.8704, 0.6834]]}, "structure_after_r2scan": {"lattice_angstrom": [[9.567, 5.524, 0.0], [-9.567, 5.524, 0.0], [0.0, 0.0, 46.977]], "sites_fractional": [["Ga", 0.014, 0.5033, 0.599], ["Ga", 0.1744, 0.8341, 0.5977], ["Ga", 0.0033, 0.0031, 0.5979], ["Ga", 0.1794, 0.3362, 0.5996], ["Ga", 0.3417, 0.6719, 0.5941], ["Ga", 0.3379, 0.1655, 0.5971], ["Ga", 0.5057, 0.5043, 0.5965], ["Ga", 0.6736, 0.8381, 0.5961], ["Ga", 0.5033, 0.9986, 0.5968], ["Ga", 0.6744, 0.3364, 0.5967], ["Ga", 0.8399, 0.6693, 0.5976], ["Ga", 0.8402, 0.1682, 0.5983], ["N", 0.1716, 0.6691, 0.5828], ["N", 0.3368, 0.9997, 0.5827], ["N", 0.1721, 0.1683, 0.5843], ["N", 0.3397, 0.5023, 0.5833], ["N", 0.5085, 0.8375, 0.5821], ["N", 0.5056, 0.3355, 0.5841], ["N", 0.6737, 0.6695, 0.5835], ["N", 0.8404, 0.0052, 0.5827], ["N", 0.6727, 0.1689, 0.5846], ["N", 0.8445, 0.5034, 0.5845], ["N", 0.0062, 0.8355, 0.5846], ["N", 0.01, 0.3349, 0.5851], ["Ga", 0.1662, 0.667, 0.5419], ["Ga", 0.3333, 0.9996, 0.5419], ["Ga", 0.167, 0.167, 0.5427], ["Ga", 0.3335, 0.4994, 0.5419], ["Ga", 0.5015, 0.8345, 0.5414], ["Ga", 0.5004, 0.3332, 0.5423], ["Ga", 0.6678, 0.6673, 0.5421], ["Ga", 0.8346, 0.0012, 0.5419], ["Ga", 0.6676, 0.1667, 0.5425], ["Ga", 0.8357, 0.5011, 0.5426], ["Ga", 0.0011, 0.8339, 0.5427], ["Ga", 0.0017, 0.3336, 0.5431], ["N", 0.0, 0.5, 0.5284], ["N", 0.1667, 0.8333, 0.5284], ["N", 0.0, 0.0, 0.5284], ["N", 0.1667, 0.3333, 0.5284], ["N", 0.3333, 0.6667, 0.5284], ["N", 0.3333, 0.1667, 0.5284], ["N", 0.5, 0.5, 0.5284], ["N", 0.6667, 0.8333, 0.5284], ["N", 0.5, 0.0, 0.5284], ["N", 0.6667, 0.3333, 0.5284], ["N", 0.8333, 0.6667, 0.5284], ["N", 0.8333, 0.1667, 0.5284], ["Ga", 0.0, 0.5, 0.4867], ["Ga", 0.1667, 0.8333, 0.4867], ["Ga", 0.0, 0.0, 0.4867], ["Ga", 0.1667, 0.3333, 0.4867], ["Ga", 0.3333, 0.6667, 0.4867], ["Ga", 0.3333, 0.1667, 0.4867], ["Ga", 0.5, 0.5, 0.4867], ["Ga", 0.6667, 0.8333, 0.4867], ["Ga", 0.5, 0.0, 0.4867], ["Ga", 0.6667, 0.3333, 0.4867], ["Ga", 0.8333, 0.6667, 0.4867], ["Ga", 0.8333, 0.1667, 0.4867], ["N", 0.1667, 0.6667, 0.4731], ["N", 0.3333, 1.0, 0.4731], ["N", 0.1667, 0.1667, 0.4731], ["N", 0.3333, 0.5, 0.4731], ["N", 0.5, 0.8333, 0.4731], ["N", 0.5, 0.3333, 0.4731], ["N", 0.6667, 0.6667, 0.4731], ["N", 0.8333, 1.0, 0.4731], ["N", 0.6667, 0.1667, 0.4731], ["N", 0.8333, 0.5, 0.4731], ["N", 0.0, 0.8333, 0.4731], ["N", 1.0, 0.3333, 0.4731], ["Ga", 0.1667, 0.6667, 0.4314], ["Ga", 0.3333, 1.0, 0.4314], ["Ga", 0.1667, 0.1667, 0.4314], ["Ga", 0.3333, 0.5, 0.4314], ["Ga", 0.5, 0.8333, 0.4314], ["Ga", 0.5, 0.3333, 0.4314], ["Ga", 0.6667, 0.6667, 0.4314], ["Ga", 0.8333, 1.0, 0.4314], ["Ga", 0.6667, 0.1667, 0.4314], ["Ga", 0.8333, 0.5, 0.4314], ["Ga", 0.0, 0.8333, 0.4314], ["Ga", 1.0, 0.3333, 0.4314], ["N", 0.0, 0.5, 0.4178], ["N", 0.1667, 0.8333, 0.4178], ["N", 0.0, 0.0, 0.4178], ["N", 0.1667, 0.3333, 0.4178], ["N", 0.3333, 0.6667, 0.4178], ["N", 0.3333, 0.1667, 0.4178], ["N", 0.5, 0.5, 0.4178], ["N", 0.6667, 0.8333, 0.4178], ["N", 0.5, 0.0, 0.4178], ["N", 0.6667, 0.3333, 0.4178], ["N", 0.8333, 0.6667, 0.4178], ["N", 0.8333, 0.1667, 0.4178], ["Ga", 0.0, 0.5, 0.3761], ["Ga", 0.1667, 0.8333, 0.3761], ["Ga", 0.0, 0.0, 0.3761], ["Ga", 0.1667, 0.3333, 0.3761], ["Ga", 0.3333, 0.6667, 0.3761], ["Ga", 0.3333, 0.1667, 0.3761], ["Ga", 0.5, 0.5, 0.3761], ["Ga", 0.6667, 0.8333, 0.3761], ["Ga", 0.5, 0.0, 0.3761], ["Ga", 0.6667, 0.3333, 0.3761], ["Ga", 0.8333, 0.6667, 0.3761], ["Ga", 0.8333, 0.1667, 0.3761], ["N", 0.1667, 0.6667, 0.3625], ["N", 0.3333, 1.0, 0.3625], ["N", 0.1667, 0.1667, 0.3625], ["N", 0.3333, 0.5, 0.3625], ["N", 0.5, 0.8333, 0.3625], ["N", 0.5, 0.3333, 0.3625], ["N", 0.6667, 0.6667, 0.3625], ["N", 0.8333, 1.0, 0.3625], ["N", 0.6667, 0.1667, 0.3625], ["N", 0.8333, 0.5, 0.3625], ["N", 0.0, 0.8333, 0.3625], ["N", 1.0, 0.3333, 0.3625], ["H", 0.3333, 1.0, 0.3408], ["H", 0.1667, 0.1667, 0.3408], ["H", 0.3333, 0.5, 0.3408], ["H", 0.5, 0.8333, 0.3408], ["H", 0.6667, 0.6667, 0.3408], ["H", 0.6667, 0.1667, 0.3408], ["H", 0.8333, 0.5, 0.3408], ["H", 0.0, 0.8333, 0.3408], ["H", 1.0, 0.3333, 0.3408], ["Ga", 0.9953, 0.4997, 0.0005], ["Ga", 0.1598, 0.8368, 0.9989], ["Ga", 0.9893, 0.9962, 0.9992], ["Ga", 0.1613, 0.3317, 0.0078], ["Ga", 0.3238, 0.6658, 0.9987], ["Ga", 0.3305, 0.1646, 0.9993], ["Ga", 0.493, 0.4963, 0.0017], ["Ga", 0.6599, 0.8305, 0.9993], ["Ga", 0.493, 0.997, 0.0003], ["Ga", 0.6592, 0.3293, 0.9977], ["Ga", 0.8253, 0.6623, 0.9984], ["Ga", 0.8269, 0.1638, 0.002], ["N", 0.1607, 0.6703, 0.0134], ["N", 0.328, 0.9988, 0.014], ["N", 0.1615, 0.163, 0.0132], ["N", 0.3272, 0.5009, 0.0142], ["N", 0.4928, 0.8298, 0.0127], ["N", 0.4949, 0.3303, 0.0136], ["N", 0.6609, 0.6645, 0.0141], ["N", 0.8259, 0.9956, 0.0141], ["N", 0.6603, 0.1649, 0.0135], ["N", 0.8254, 0.4955, 0.0124], ["N", 0.99, 0.8306, 0.013], ["N", 0.9945, 0.3316, 0.015], ["Ga", 0.1663, 0.6681, 0.0548], ["Ga", 0.3325, 0.9993, 0.0551], ["Ga", 0.1664, 0.164, 0.0557], ["Ga", 0.3346, 0.5024, 0.0561], ["Ga", 0.4994, 0.8331, 0.0547], ["Ga", 0.4999, 0.3326, 0.055], ["Ga", 0.6672, 0.6673, 0.0551], ["Ga", 0.8322, 0.9985, 0.0553], ["Ga", 0.665, 0.1668, 0.055], ["Ga", 0.8313, 0.4994, 0.0545], ["Ga", 0.9984, 0.8322, 0.0546], ["Ga", 0.9978, 0.3334, 0.0566], ["N", 0.0, 0.5, 0.0689], ["N", 0.1667, 0.8333, 0.0689], ["N", 0.0, 0.0, 0.0689], ["N", 0.1667, 0.3333, 0.0689], ["N", 0.3333, 0.6667, 0.0689], ["N", 0.3333, 0.1667, 0.0689], ["N", 0.5, 0.5, 0.0689], ["N", 0.6667, 0.8333, 0.0689], ["N", 0.5, 0.0, 0.0689], ["N", 0.6667, 0.3333, 0.0689], ["N", 0.8333, 0.6667, 0.0689], ["N", 0.8333, 0.1667, 0.0689], ["Ga", 0.0, 0.5, 0.1106], ["Ga", 0.1667, 0.8333, 0.1106], ["Ga", 0.0, 0.0, 0.1106], ["Ga", 0.1667, 0.3333, 0.1106], ["Ga", 0.3333, 0.6667, 0.1106], ["Ga", 0.3333, 0.1667, 0.1106], ["Ga", 0.5, 0.5, 0.1106], ["Ga", 0.6667, 0.8333, 0.1106], ["Ga", 0.5, 0.0, 0.1106], ["Ga", 0.6667, 0.3333, 0.1106], ["Ga", 0.8333, 0.6667, 0.1106], ["Ga", 0.8333, 0.1667, 0.1106], ["N", 0.1667, 0.6667, 0.1242], ["N", 0.3333, 1.0, 0.1242], ["N", 0.1667, 0.1667, 0.1242], ["N", 0.3333, 0.5, 0.1242], ["N", 0.5, 0.8333, 0.1242], ["N", 0.5, 0.3333, 0.1242], ["N", 0.6667, 0.6667, 0.1242], ["N", 0.8333, 1.0, 0.1242], ["N", 0.6667, 0.1667, 0.1242], ["N", 0.8333, 0.5, 0.1242], ["N", 0.0, 0.8333, 0.1242], ["N", 1.0, 0.3333, 0.1242], ["Ga", 0.1667, 0.6667, 0.1659], ["Ga", 0.3333, 1.0, 0.1659], ["Ga", 0.1667, 0.1667, 0.1659], ["Ga", 0.3333, 0.5, 0.1659], ["Ga", 0.5, 0.8333, 0.1659], ["Ga", 0.5, 0.3333, 0.1659], ["Ga", 0.6667, 0.6667, 0.1659], ["Ga", 0.8333, 1.0, 0.1659], ["Ga", 0.6667, 0.1667, 0.1659], ["Ga", 0.8333, 0.5, 0.1659], ["Ga", 0.0, 0.8333, 0.1659], ["Ga", 1.0, 0.3333, 0.1659], ["N", 0.0, 0.5, 0.1795], ["N", 0.1667, 0.8333, 0.1795], ["N", 0.0, 0.0, 0.1795], ["N", 0.1667, 0.3333, 0.1795], ["N", 0.3333, 0.6667, 0.1795], ["N", 0.3333, 0.1667, 0.1795], ["N", 0.5, 0.5, 0.1795], ["N", 0.6667, 0.8333, 0.1795], ["N", 0.5, 0.0, 0.1795], ["N", 0.6667, 0.3333, 0.1795], ["N", 0.8333, 0.6667, 0.1795], ["N", 0.8333, 0.1667, 0.1795], ["Ga", 0.0, 0.5, 0.2211], ["Ga", 0.1667, 0.8333, 0.2211], ["Ga", 0.0, 0.0, 0.2211], ["Ga", 0.1667, 0.3333, 0.2211], ["Ga", 0.3333, 0.6667, 0.2211], ["Ga", 0.3333, 0.1667, 0.2211], ["Ga", 0.5, 0.5, 0.2211], ["Ga", 0.6667, 0.8333, 0.2211], ["Ga", 0.5, 0.0, 0.2211], ["Ga", 0.6667, 0.3333, 0.2211], ["Ga", 0.8333, 0.6667, 0.2211], ["Ga", 0.8333, 0.1667, 0.2211], ["N", 0.1667, 0.6667, 0.2348], ["N", 0.3333, 1.0, 0.2348], ["N", 0.1667, 0.1667, 0.2348], ["N", 0.3333, 0.5, 0.2348], ["N", 0.5, 0.8333, 0.2348], ["N", 0.5, 0.3333, 0.2348], ["N", 0.6667, 0.6667, 0.2348], ["N", 0.8333, 1.0, 0.2348], ["N", 0.6667, 0.1667, 0.2348], ["N", 0.8333, 0.5, 0.2348], ["N", 0.0, 0.8333, 0.2348], ["N", 1.0, 0.3333, 0.2348], ["H", 0.3333, 1.0, 0.2565], ["H", 0.1667, 0.1667, 0.2565], ["H", 0.3333, 0.5, 0.2565], ["H", 0.5, 0.8333, 0.2565], ["H", 0.6667, 0.6667, 0.2565], ["H", 0.6667, 0.1667, 0.2565], ["H", 0.8333, 0.5, 0.2565], ["H", 0.0, 0.8333, 0.2565], ["H", 1.0, 0.3333, 0.2565], ["Ta", 0.1465, 0.5421, 0.9344], ["O", 0.5507, 0.8174, 0.8865], ["O", 0.6977, 0.3744, 0.636], ["O", 0.4754, 0.9899, 0.6348], ["Ta", 0.1479, 0.0091, 0.9353], ["O", 0.7558, 0.5174, 0.6937], ["O", 0.8331, 0.6652, 0.6381], ["O", 0.3149, 0.376, 0.865], ["Ta", 0.4877, 0.1385, 0.9384], ["Ta", 0.2266, 0.6541, 0.6622], ["Ta", 0.6201, 0.998, 0.8787], ["O", 0.0321, 0.944, 0.7307], ["O", 0.215, 0.1051, 0.843], ["Sc", 0.1746, 0.3515, 0.7715], ["Sc", 0.0781, 0.139, 0.7171], ["O", 0.0297, 0.3319, 0.9249], ["O", 0.849, 0.3531, 0.8446], ["O", 0.7565, 0.39, 0.7431], ["Ta", 0.8153, 0.9921, 0.6613], ["O", 0.665, 0.1179, 0.7344], ["O", 0.3498, 0.4905, 0.7499], ["O", 0.6519, 0.8102, 0.9602], ["O", 0.0522, 0.2169, 0.8053], ["O", 0.5706, 0.1149, 0.905], ["Sc", 0.012, 0.8492, 0.6593], ["O", 0.7327, 0.0444, 0.8477], ["O", 0.8351, 0.1535, 0.9638], ["O", 0.687, 0.478, 0.8097], ["O", 0.1751, 0.828, 0.6381], ["O", 0.3275, 0.1543, 0.9599], ["O", 0.4825, 0.4993, 0.963], ["O", 0.3503, 0.6688, 0.848], ["Ta", 0.355, 0.0139, 0.6592], ["O", 0.83, 0.3323, 0.698], ["O", 0.9441, 0.5922, 0.7946], ["O", 0.2139, 0.1987, 0.7556], ["O", 0.8536, 0.1708, 0.6378], ["O", 0.1076, 0.1515, 0.9168], ["O", 0.1992, 0.8809, 0.8658], ["Ta", 0.3796, 0.196, 0.7592], ["O", 0.5206, 0.5695, 0.6934], ["O", 0.0031, 0.469, 0.7457], ["Sc", 0.9611, 0.3258, 0.668], ["Sc", 0.8626, 0.774, 0.72], ["O", 0.447, 0.9619, 0.8555], ["O", 0.0434, 0.2498, 0.86], ["O", 0.3191, 0.0787, 0.9113], ["Ta", 0.3566, 0.4079, 0.6694], ["O", 0.1671, 0.5122, 0.7898], ["O", 0.3447, 0.6947, 0.6321], ["O", 0.1896, 0.9866, 0.6821], ["Ta", 0.0376, 0.7316, 0.8838], ["O", 0.555, 0.566, 0.8435], ["O", 0.5118, 0.7827, 0.7303], ["Sc", 0.1681, 0.3301, 0.8933], ["O", 0.0354, 0.8729, 0.9089], ["O", 0.9213, 0.6567, 0.7439], ["O", 0.4554, 0.2377, 0.7956], ["Ta", 0.6719, 0.5009, 0.6562], ["O", 0.8638, 0.643, 0.869], ["Sc", 0.5273, 0.9521, 0.7104], ["Ta", 0.8358, 0.2582, 0.749], ["O", 0.7919, 0.6446, 0.9596], ["O", 0.1464, 0.8791, 0.9616], ["O", 0.0689, 0.5333, 0.6897], ["O", 0.506, 0.3485, 0.6754], ["O", 0.0007, 0.7263, 0.6954], ["O", 0.9835, 0.9885, 0.6366], ["O", 0.5258, 0.5165, 0.6363], ["Ta", 0.5075, 0.3956, 0.8267], ["O", 0.1965, 0.7397, 0.743], ["O", 0.6823, 0.6546, 0.7477], ["O", 0.9966, 0.0243, 0.9597], ["O", 0.2911, 0.6428, 0.9604], ["O", 0.5066, 0.3385, 0.7365], ["O", 0.2926, 0.5416, 0.6774], ["Ta", 0.9306, 0.5335, 0.7131], ["O", 0.3296, 0.3729, 0.809], ["O", 0.3505, 0.0332, 0.7421], ["O", 0.2502, 0.283, 0.6965], ["O", 0.6195, 0.2929, 0.959], ["Sc", 0.6132, 0.2937, 0.7068], ["O", 0.9664, 0.1605, 0.6845], ["Ta", 0.9277, 0.1353, 0.9331], ["O", 0.0578, 0.5075, 0.6377], ["Sc", 0.7595, 0.5357, 0.7689], ["O", 0.5083, 0.2821, 0.8556], ["O", 0.7921, 0.057, 0.9064], ["O", 0.3406, 0.1424, 0.6357], ["Sc", 0.868, 0.5246, 0.8347], ["O", 0.0067, 0.4837, 0.9629], ["Sc", 0.178, 0.8841, 0.7195], ["Ta", 0.1828, 0.2486, 0.8347], ["O", 0.3169, 0.8273, 0.6848], ["O", 0.0894, 0.6483, 0.9136], ["Sc", 0.4593, 0.6048, 0.8742], ["O", 0.5925, 0.61, 0.9071], ["O", 0.6938, 0.8693, 0.6339], ["O", 0.2706, 0.5288, 0.9068], ["O", 0.4731, 0.9974, 0.961], ["Sc", 0.8807, 0.2162, 0.8276], ["Ta", 0.5073, 0.6156, 0.7309], ["Ta", 0.2758, 0.778, 0.8412], ["O", 0.0853, 0.6368, 0.8528], ["Sc", 0.3625, 0.09, 0.8668], ["O", 0.2334, 0.3454, 0.6375], ["Ta", 0.1116, 0.6289, 0.7747], ["Ta", 0.6336, 0.6448, 0.9444], ["O", 0.9936, 0.2289, 0.7434], ["O", 0.8172, 0.2351, 0.787], ["O", 0.674, 0.975, 0.6848], ["O", 0.4905, 0.1021, 0.6888], ["O", 0.2376, 0.7807, 0.8031], ["O", 0.8545, 0.8634, 0.6832]]}, "definitions": "The barrier for holes is the channel's valence edge less the insulator's, and that for electrons is the insulator's conduction edge less the channel's. By our own rule, the glass's valence edge passes over one filled level for every 20 anions, which in oxides usually puts it 0.2 to 0.7 eV under the highest, and with nitrogen can put it further. Its conduction edge passes over up to as many empty levels that are spread over fewer than ten atoms.", "run_times": ["r²SCAN and HSE06 on the channel's crystal (4 atoms): 11 s on 16 vCPUs (Intel Xeon).", "melt, quench and vibrations of the glass with PET-MAD, 6 runs (99 atoms): 2,067 to 2,148 s each on 4 vCPUs (AMD EPYC).", "r²SCAN relaxation of the glass in the DFT code, 6 runs (99 atoms): 135 to 538 s each on 16 vCPUs (AMD EPYC, Intel Xeon).", "levels of the glass in the DFT code, once with HSE06 and twice with dielectric-dependent PBE0, 6 runs (99 atoms): 218 to 419 s each on 16 vCPUs (AMD EPYC).", "melt and quench of the insulator on the channel with PET-MAD, 10 runs (282 atoms): 587 to 1,859 s each on 16 vCPUs (AMD EPYC, Intel Xeon).", "r²SCAN relaxation of the stack in the DFT code, 10 runs (372 atoms): 340 to 882 s each on 16 vCPUs (AMD EPYC, Intel Xeon)."]}